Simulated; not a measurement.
{"reaction": "SnH3(SH) → SnH3 + SH", "what": "Loss of SH from trihydrido(sulfanyl)tin as a radical, in the gas", "ligands": {"SH": "sulfanyl"}, "about": "Each species is calculated as one uncharged molecule in vacuum, in its lowest form found, whatever its form in a real solid, liquid or vapour. Molecules are chosen to fill series, and some have never been made.", "series": ["Loss of SH from MH3(SH) as a radical, in the gas", "Loss of X from SnH3X as a radical, in the gas", "Loss of SH from Sn(SH)Z3 as a radical, in the gas"], "method": {"program": "The DFT code, in Gaussian basis sets, with all electrons and scalar relativity (X2C).", "structures": "Shapes, conformers and spins were searched with the learned potential OrbMol-v2. The lowest few of each spin were then relaxed in PBE0-D3(BJ), which also gave the harmonic vibrations. That used x2c-TZVPPall on C and H, and the energies' basis on other atoms.", "energies": "Single points on those structures, each with a search for lower electronic states, in x2c-TZVPPall (quadruple zeta from K on) with added diffuse functions, and with no counterpoise correction. Open shells are unrestricted, and so is a singlet where that lowers it. Each species has the spin that is lowest in ωB97M-V, which is the main method. ωB97M(2) is a double hybrid.", "CCSD(T)": "On restricted Hartree–Fock orbitals, in x2c-TZVPPall, plus MP2's change on going to x2c-QZVPPall with added diffuse functions. Hf to Hg instead have cc-pwCVTZ-PP and cc-pwCVQZ-PP, with core potentials. The valence is correlated, with any shells just under it, and the rest is frozen. It isn't extrapolated to a complete basis.", "thermal_terms": "An ideal gas at 1 bar, of rigid rotors with PBE0-D3(BJ)'s unscaled harmonic vibrations. The entropy of modes under about 100 cm⁻¹ is damped by Grimme's formula. Only one conformer counts, so entropies and free energies of floppy molecules are rough. All the methods share these terms, and the spin–orbit shift.", "charges_and_bond_orders": "Intrinsic charges and spin populations come from the DFT code's own form of intrinsic atomic orbitals, and bond orders are Wiberg–Mayer indices in similar orbitals.", "spin_orbit_coupling": "Its shift is that of self-consistent two-component PBE0, in a triple-zeta basis with spin–orbit core potentials on heavy atoms. A light degenerate radical has its first-order lowering instead, and a free F, Cl or Br atom has its hydride's shift plus that lowering (an atom's from the DFT code's built-in PBE atom)."}, "check_against_measurements": "This reaction counts as unchecked, as the check had too few cases like it. On 36 measured main-group bond enthalpies (nearly all to H, halogens or alkyls, and none of them to Ga or In), ωB97M-V is off by a mean of 10 kJ/mol (3.1%), and passes the marks that were set beforehand.", "check_of_the_search": "Of 139 random reactions that were searched again, with 2.5 times the effort and other random starts, 0 of 263 species and 2 of 32 saddles came out over 4 kJ/mol lower. The largest fall in a barrier was 41 kJ/mol (13%). The reaction enthalpies moved by a mean of 0.1 kJ/mol (0.04%). That leaves out 1 whose repeat hadn't ended.", "products_less_reactants": {"enthalpy_at_298_K_kJ_per_mol": {"ωB97M-V": 305.2, "PBE0-D3(BJ)": 303.2, "r²SCAN-D4": 295.8, "ωB97M(2)": 308.2, "CCSD(T)": 302.6}, "agreement": "The 5 values agree on its sign. They span 12 kJ/mol, or 4% of ωB97M-V's.", "its_parts_kJ_per_mol": {"ωB97M-V electronic energy": 316.8, "spin–orbit shift": -2.5, "PBE0-D3(BJ) zero-point energy": -14.0, "heating to 298 K": 4.9}, "PBE0-D3(BJ)_entropy_at_298_K_J_per_mol_K": 134, "ωB97M-V_Gibbs_energy_at_1_bar_kJ_per_mol": {"298 K": 265, "500 K": 238, "700 K": 210}, "D3(BJ)_dispersion's_part_of_PBE0's_value_kJ_per_mol": 5.4}, "the_broken_bond_in_PBE0-D3(BJ)": {"ligand": "SH", "distances_Å": {"Sn–S": 2.408}, "bond_order": 0.94, "relaxed_force_constant_N_per_m": 190, "ligand's_intrinsic_charge_e": -0.28, "ligand's_Bader_charge_e": -0.46, "electronic_energy_to_part_the_unrelaxed_fragments_kJ_per_mol": 314, "their_relaxation_afterwards_kJ_per_mol": {"the rest": -1, "the ligand": 0}}, "ceilings_on_the_rate": {"method": "A rough ceiling, as no path was searched: the equilibrium constant, times the rate at which the two products would rejoin if every collision of hard spheres 5 Å across did so, and at most kT/h. A barrier to rejoining, a change of spin or the need to line up makes the real rate lower, perhaps by powers of ten. It's the forward rate alone, in the high-pressure limit, so a small molecule at a reactor's pressure can be far slower, and a surface far faster. The rates aren't checked against measurements, and an error of 10 kJ/mol changes one 8-fold at 300 °C. The methods share their entropies, whose error can be tenfold too, and isn't in the spread.", "200 °C": {"log10_of_the_rate_per_s": {"ωB97M-V": -16.8, "PBE0-D3(BJ)": -16.5, "r²SCAN-D4": -15.7, "ωB97M(2)": -17.1, "CCSD(T)": -16.5}, "spread_across_methods_in_powers_of_ten": 1.4, "in_ωB97M-V": {"set_by": "the products' parting", "ΔH_kJ_per_mol": 305, "log10_of_the_prefactor_of_exp(−ΔH/RT)_per_s": 16.9}}, "300 °C": {"log10_of_the_rate_per_s": {"ωB97M-V": -10.9, "PBE0-D3(BJ)": -10.7, "r²SCAN-D4": -10.1, "ωB97M(2)": -11.2, "CCSD(T)": -10.7}, "spread_across_methods_in_powers_of_ten": 1.1, "in_ωB97M-V": {"set_by": "the products' parting", "ΔH_kJ_per_mol": 305, "log10_of_the_prefactor_of_exp(−ΔH/RT)_per_s": 16.8}}, "400 °C": {"log10_of_the_rate_per_s": {"ωB97M-V": -6.8, "PBE0-D3(BJ)": -6.7, "r²SCAN-D4": -6.1, "ωB97M(2)": -7.1, "CCSD(T)": -6.6}, "spread_across_methods_in_powers_of_ten": 1.0, "in_ωB97M-V": {"set_by": "the products' parting", "ΔH_kJ_per_mol": 304, "log10_of_the_prefactor_of_exp(−ΔH/RT)_per_s": 16.8}}}, "species": [{"species": "SnH3(SH)", "name": "trihydrido(sulfanyl)tin", "formula": "H4SSn", "spin": "singlet", "starts_relaxed": {"by the learned potential": 24, "by DFT, until clearly higher": 4}, "in_PBE0-D3(BJ)": {"bonds_to_the_centre": [{"ligand": "H", "count": 3, "distances_Å": {"Sn–H": 1.707}, "bond_order": 0.92, "relaxed_force_constant_N_per_m": 220, "ligand's_intrinsic_charge_e": -0.14}, {"ligand": "SH", "count": 1, "distances_Å": {"Sn–S": 2.408}, "bond_order": 0.94, "relaxed_force_constant_N_per_m": 190, "ligand's_intrinsic_charge_e": -0.28}], "angles_degrees": {"H–Sn–H": [110, 111], "H–Sn–S": [105, 109, 110]}, "centre's_charge_e": {"intrinsic": 0.69, "Bader": 1.46}, "dipole_moment_D": 1.5, "highest_filled_level_eV": -7.29, "orbital_gap_eV": 6.51, "zero_point_energy_kJ_per_mol": 76.3, "entropy_at_298_K_J_per_mol_K": 301, "strongest_harmonic_infrared_bands_[cm⁻¹,km/mol]": [[355, 32], [684, 193], [709, 134], [1945, 254], [1966, 127]], "atoms_Å": "Sn 0.000 0.000 0.000; H -1.157 -0.933 -0.839; H 1.323 -0.975 0.462; H -0.691 0.790 1.341; S 0.784 1.779 -1.421; H 1.261 0.943 -2.356"}}, {"species": "SnH3", "name": "tin trihydride", "formula": "H3Sn", "spin": "doublet", "⟨S²⟩_in_ωB97M-V": 0.751, "starts_relaxed": {"by the learned potential": 16, "by DFT, until clearly higher": 3}, "in_PBE0-D3(BJ)": {"bonds_to_the_centre": [{"ligand": "H", "count": 3, "distances_Å": {"Sn–H": 1.716}, "bond_order": 0.96, "relaxed_force_constant_N_per_m": 209, "ligand's_intrinsic_charge_e": -0.13}], "angles_degrees": {"H–Sn–H": [110]}, "centre's_charge_e": {"intrinsic": 0.38, "Bader": 1.01}, "centre's_intrinsic_spin_population": 0.93, "dipole_moment_D": 0.27, "highest_filled_level_eV": -6.13, "orbital_gap_eV": 3.09, "zero_point_energy_kJ_per_mol": 46.1, "entropy_at_298_K_J_per_mol_K": 240, "strongest_harmonic_infrared_bands_[cm⁻¹,km/mol]": [[632, 93], [697, 132], [1870, 29], [1907, 440]], "atoms_Å": "Sn 0.000 0.000 0.000; H 1.246 -0.914 -0.747; H 0.474 1.646 0.113; H -0.314 -0.622 1.568"}}, {"species": "SH", "name": "sulfanyl radical", "formula": "HS", "smiles": "[SH]", "spin": "doublet", "⟨S²⟩_in_ωB97M-V": 0.753}], "run_times": ["search over shapes, conformers and spins, with the learned potential OrbMol-v2, 3 runs (2 to 6 atoms): 11 to 27 s each on 4 vCPUs (AMD EPYC).", "PBE0-D3(BJ) relaxations and vibrations, in the DFT code, 3 runs (2 to 6 atoms): 5 to 136 s each on 4 vCPUs (AMD EPYC).", "single points in four functionals, with PBE0's charges and bond orders, in the DFT code, 3 runs (2 to 6 atoms): 8 to 39 s each on 4 vCPUs (AMD EPYC).", "PBE0 single points without and with spin–orbit coupling, in the DFT code, 3 runs (2 to 6 atoms): 4 to 6 s each on 4 vCPUs (AMD EPYC).", "CCSD(T) in a triple-zeta basis, and MP2 in a quadruple-zeta one, in the DFT code (6 atoms): 16 s on 8 vCPUs (AMD EPYC).", "CCSD(T) in a triple-zeta basis, and MP2 in a quadruple-zeta one, in the DFT code, 2 runs (2 to 4 atoms): 4 to 10 s each on 4 vCPUs (AMD EPYC).", "PBE0-D3(BJ) single points of the two unrelaxed fragments, in the DFT code (4 atoms): 6 s on 4 vCPUs (AMD EPYC)."]}